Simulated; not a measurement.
{"material": "amorphous Si₅₉Ba₂₈Mg₁₃ oxide", "nominal_atomic_percent": {"Ba": 10.81, "Mg": 5.02, "O": 61.39, "Si": 22.78}, "how_its_cells_were_made": "The learned potential PET-MAD-S 1.6 cooled 6 melts of about 101 atoms (starting temperature 3700 to 4000 K) at 81 to 89 K/ps, with its pressure corrected to DFT's, to 45% of their starting temperature, and then to 300 K in a few ps. VASP, in r²SCAN+rVV10 without spin, then relaxed each glass's atoms and volume at 0 K. Springs kept the hot anions from pairing. So fast a quench leaves more disorder than a real glass has, and the composition may really crystallise or unmix.", "cell": "Number 5 of 6. One cell's values scatter about the glass's.", "atoms_in_the_cell": {"Ba": 11, "Mg": 5, "O": 62, "Si": 23}, "structure": {"method": "A learned potential's quench, last relaxed in r²SCAN+rVV10 by our DFT code.", "cubic_cell_side_angstrom": 11.538, "positions_angstrom": {"Ba": [[6.04, 9.93, 2.4], [8.73, 4.02, 8.35], [3.58, 3.47, 7.26], [6.11, 1.68, 4.24], [6.6, 2.2, 11.53], [0.13, 9.92, 5.74], [9.7, 11.49, 9.35], [4.26, 6.04, 2.88], [7.68, 8.12, 6.48], [4.82, 9.53, 10.14], [1.88, 11.36, 1.41]], "Mg": [[3.88, 4.94, 11.42], [0.86, 4.03, 4.78], [1.68, 11.38, 8.92], [9.81, 3.98, 11.51], [0.57, 5.0, 10.06]], "O": [[9.09, 10.48, 6.41], [2.51, 5.2, 9.69], [9.46, 4.08, 1.84], [1.35, 2.38, 0.5], [6.89, 10.73, 4.74], [3.61, 6.88, 0.28], [4.46, 6.07, 8.1], [9.86, 10.97, 1.19], [9.34, 10.38, 3.77], [0.26, 7.25, 9.85], [10.09, 5.58, 10.22], [10.21, 2.37, 6.8], [2.68, 7.86, 9.02], [3.36, 10.79, 8.14], [1.81, 8.92, 11.2], [1.34, 2.79, 6.26], [5.76, 4.9, 1.06], [10.88, 7.18, 0.76], [11.17, 6.58, 3.31], [9.92, 3.27, 4.33], [7.04, 5.69, 7.72], [2.27, 2.0, 9.5], [11.39, 3.11, 9.85], [0.68, 9.67, 8.86], [7.43, 6.91, 0.36], [3.62, 7.29, 5.55], [5.79, 5.69, 10.18], [4.17, 3.06, 11.06], [1.85, 11.16, 4.1], [11.2, 9.11, 2.49], [7.5, 1.62, 8.91], [3.79, 0.37, 10.99], [0.35, 4.72, 0.43], [10.31, 1.61, 2.39], [0.49, 0.48, 10.48], [6.28, 7.95, 8.8], [11.17, 5.26, 5.62], [0.45, 0.52, 7.6], [8.54, 1.11, 4.99], [7.87, 4.36, 10.99], [3.72, 9.3, 1.3], [1.71, 7.6, 1.97], [2.06, 5.98, 7.27], [2.52, 5.09, 4.84], [7.09, 9.58, 11.39], [4.82, 1.81, 8.95], [1.06, 7.42, 5.27], [8.66, 8.72, 1.73], [5.9, 11.41, 7.64], [2.77, 4.4, 1.61], [11.24, 1.07, 5.11], [10.01, 7.76, 5.47], [9.27, 1.72, 11.47], [9.31, 8.23, 10.61], [6.01, 2.42, 6.74], [0.49, 3.54, 2.8], [5.88, 7.85, 4.43], [3.89, 9.54, 4.2], [4.03, 0.16, 5.71], [4.24, 0.36, 3.09], [4.93, 9.3, 6.57], [7.71, 0.88, 1.97]], "Si": [[5.99, 6.39, 8.69], [11.08, 6.7, 4.97], [6.17, 1.46, 8.03], [2.94, 6.31, 8.61], [4.63, 8.5, 5.19], [6.79, 5.46, 11.48], [0.09, 7.55, 2.13], [2.77, 8.12, 0.8], [9.73, 9.8, 2.31], [2.27, 6.42, 5.71], [3.42, 11.13, 4.25], [10.37, 3.2, 2.74], [1.32, 3.85, 1.33], [1.31, 8.49, 9.69], [3.76, 1.77, 10.23], [9.87, 1.95, 5.23], [8.08, 8.39, 0.18], [4.5, 10.82, 7.03], [10.44, 7.05, 10.77], [8.43, 10.97, 5.04], [0.24, 1.7, 6.59], [9.21, 0.96, 1.36], [0.87, 2.04, 10.48]]}}, "density": {"method": "The volume that VASP's r²SCAN+rVV10 gave after the learned potential's quench.", "known_error": "It was 4% from the measured density (root mean square) in 45 oxide glasses and dense films.", "g_per_cm3": 3.53}, "thermal_conductivity": {"method": "Calculated by the harmonic theory of Allen and Feldman, in r²SCAN+rVV10 without spin, by our plane-wave PAW DFT code. That relaxed the cell's atoms again at its volume, to 0.003 eV/Å, and found its force constants by perturbation theory, at 500 eV and Γ. They were interpolated to 4×4×4 wavevectors, with the long-ranged forces of the Born charges. A mode's diffusivity sums its couplings to the others by the heat flux, and we gave that sum's delta function a Gaussian's standard deviation of 1.3 meV, which is four spacings of the lower half of the modes. The modes have Bose–Einstein statistics, and the structure is frozen at every temperature. Anharmonicity, the long free paths of sound waves, any electrons' heat and a film's interfaces are left out.", "known_error": "It usually reads low, and it failed its check on films. For about 55 bulk oxide glasses at room temperature, it gave a median 0.8 of the measured value, and 0.65 to 1.1 for eight in ten. About a quarter of those were measured as diffusivities, which we multiplied by our own heat capacities. For 19 oxide and nitride films the median was 0.8 too, but that range was 0.5 to 1.6, and it predicted the changes between one laboratory's films no better than assuming none. In–Zn and In–Ga–Zn oxides read 0.45 to 0.75, and no oxide of Hf or Zr could be checked. Other temperatures are nearly unchecked, and the cold values can be much lower still, as Si₃N₄'s was at 100 K.", "at_300_k_w_per_m_k": 0.544, "along_x_y_and_z_at_300_k_w_per_m_k": [0.518, 0.587, 0.526], "by_temperature_w_per_m_k": {"100 K": 0.311, "150 K": 0.404, "200 K": 0.467, "250 K": 0.511, "300 K": 0.544, "400 K": 0.589, "500 K": 0.617, "600 K": 0.636}}, "dielectric_response": {"method": "Perturbation theory in r²SCAN+rVV10 by our DFT code, on a shifted 2×2×2 mesh, with the ions' part from the harmonic modes at Γ. One soft mode can dominate that part in a cell.", "known_error": "These weren't themselves checked against measurements. In 356 oxide cells both constants were a median 2% above those of a method in VASP, whose static constant erred by about 25% against measured oxides. That one was 1.6 to 1.8 times too high for five of nine films with much La or Zr, and only 0.4 to 0.6 of the four highest measured constants, those of Nb₂O₅, SrTa₂O₆, LaLuO₃ and a bismuth borate.", "electronic_dielectric_constant": 2.6, "static_dielectric_constant": 8.86, "mean_born_charges_e": {"Ba": 2.61, "Mg": 2.02, "O": -1.75, "Si": 3.02}}, "run_times": ["r²SCAN+rVV10 relaxation, perturbation theory with a field and Allen–Feldman sums in our DFT code (101 atoms): 503 s on 16 vCPUs (AMD EPYC)."]}